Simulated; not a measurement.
{"formula": "Ti4Fe3Pt", "space_group": "P4/mmm", "property": "Bader charges", "method": {"name": "r²SCAN, with Bader's analysis of the density", "program": "our DFT code", "known_error": "In our tests on over 100 crystals, our DFT code's and VASP's mean charges of an element differed by 0.01 e in the median, and by about 0.3 e at most, in perchlorates, where our DFT code's match a calculation with all the electrons."}, "notes": ["Sites are numbered by element in the order of the structure's list, and are given only where an element's atoms differ by 0.05 e or more.", "A Bader charge is not an oxidation state: in a salt it's usually smaller, and in an alloy it also counts how the atoms share the space.", "Our own script averages the atoms' charges, and gives any maximum of the density on a bond between two like atoms of a non-metal or metalloid to those atoms.", "Electrons between the atoms, as in an electride, count as an atom's unless the density has a maximum there.", "The values leave out spin–orbit coupling.", "The remaining notes are on the crystal's structure and ground state.", "r²SCAN puts the magnetic metals Cr, Fe and Co too low in energy beside many of their compounds, so one that has been made can seem unstable, most of all where that element is among its competing phases.", "r²SCAN can give a metal moments that are too large, or that the real one lacks, and can choose the wrong order."], "structure": {"cell": {"a": 4.292, "c": 6.107}, "sites": [["Ti", "4i", 0, 0.5, 0.2392], ["Fe", "1a", 0, 0, 0], ["Fe", "1b", 0, 0, 0.5], ["Fe", "1c", 0.5, 0.5, 0], ["Pt", "1d", 0.5, 0.5, 0.5]], "relaxed_in": "r²SCAN", "starting_structure": "a calculated one from the Alexandria database"}, "values": {"mean_charges_e": {"Ti": 1.31, "Fe": -1.03, "Pt": -2.13}, "charges_of_unlike_sites_e": {"Fe1": -1.28, "Fe2": -0.72, "Fe3": -1.1}, "mean_basin_volumes_Å3": {"Ti": 9.9, "Fe": 16.4, "Pt": 23.5}}, "ground_state": {"method": "r²SCAN", "program": "our DFT code", "energy_above_hull_meV_per_atom": 21, "magnetic_order": "ferrimagnetic"}, "run_times": {"this_property": ["Our DFT code, r²SCAN single point with Bader charges (8 atoms, 768 k-points, spin-polarised): 2.6 min on 4 vCPUs (Intel Xeon)."]}}